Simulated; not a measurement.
{"material": "amorphous Hf₇₈Nb₁₅Al₇ oxide", "family": "amorphous high-κ oxides", "design": {"base": "Hf", "second": "Nb", "second_percent": 15, "third": "Al", "third_percent": 7, "fourth": null, "fourth_percent": 0, "nitrogen": 0}, "nominal_atomic_percent": {"Al": 2.3, "Hf": 25.66, "Nb": 4.93, "O": 67.11}, "method": "One cell of this glass, which learned potentials quenched from the melt and DFT then relaxed. One cell's values scatter about the glass's. Springs kept the hot anions from pairing. So fast a quench leaves more disorder than a real glass has, and the composition may really crystallise or unmix. VASP then calculated the cells in r²SCAN+rVV10 at one k-point, without spin. A cell counts as relaxed if no force is over 0.15 eV/Å. A learned potential proposes how the ions follow a strain or a field, and directions in which it slides are pinned. That can leave one cell's modulus a fifth too high. The moduli are Voigt's averages, an upper bound. Neighbours are counted within 1.32 times the cation's usual distance to its three nearest anions, and their means are over the cations. The mean bond length averages each kind of bond's median. The formation energy is from the elements' crystals and molecules, whose runs had their own cutoff and k-meshes, with no correction. The electrons' responses are plain r²SCAN's. The spectrum is of independent electrons on a finer mesh, with the empty bands raised by HSE06's shift. Tauc's line is fitted where α is 30,000 to 200,000 per cm, and no gap is given where it ends well below the cells' lowest transitions. The index is at 633 nm, from ε∞ in a finite field, with that spectrum's dispersion.", "check_against_measurements": {"summary": "Against measurements on dense films and bulk glasses of oxides and oxynitrides, this method's mean error, and its root-mean-square error in a change, were: density 1% low and 5% (45 cases); Young's modulus 18% low and 21% (29 cases); index 1% high and 3% (34 cases); dielectric constant κ 3% low and 37% (76 cases); Tauc gap 13% low and 23% (31 cases, and 1 with no value). Over amorphous materials of all sorts, they were 1% high and 2% for 50 bond lengths, and 1% high and 13% for 53 coordination numbers. No formation energy or thermal conductivity was compared.", "properties": {"density": {"bar": "met", "least_change_taken_as_resolved": "12%"}, "Young's modulus": {"bar": "missed, with an error in a change of 21% (23% among films), against a bar of 11% and 64% for predicting no change", "least_change_taken_as_resolved": "26%"}, "refractive index": {"bar": "missed, with an error in a change of 4.1% among films, against a bar of 3.5% and 19% for predicting no change", "least_change_taken_as_resolved": "7%"}, "dielectric constant κ": {"bar": "missed, with an error in a change of 37% (45% among films), against a bar of 15% and 90% for predicting no change", "least_change_taken_as_resolved": "57%"}, "Tauc gap": {"bar": "missed, with an error in a change of 23%, against a bar of 9% and 39% for predicting no change", "least_change_taken_as_resolved": "26%"}, "mean bond length": {"bar": "missed, with an error in a change of 2.7% among films, against a bar of 2% and 22% for predicting no change", "least_change_taken_as_resolved": "4%"}, "mean coordination number": {"bar": "missed, with an error in a change of 13% (15% among films), against a bar of 10% and 69% for predicting no change", "least_change_taken_as_resolved": "17%"}}}, "atoms_in_the_cell": {"Al": 3, "Hf": 26, "Nb": 5, "O": 69}, "density_g_per_cm3": 8.357, "youngs_modulus_gpa": 152.88, "mean_coordination": 6.382, "mean_bond_length_angstrom": 2.076, "formation_energy_ev_per_atom": -3.549, "static_dielectric_constant": 18.966, "refractive_index": 2.111, "tauc_gap_ev": 4.266, "bulk_modulus_gpa": 138.915, "shear_modulus_gpa": 58.06, "electronic_dielectric_constant": 4.308, "hse06_gap_between_levels_at_gamma_ev": 4.509, "failures": [], "structure_from_the_learned_potential": {"cubic_cell_side_angstrom": 10.802, "positions_angstrom": {"Al": [[1.262, 4.851, 6.311], [1.88, 4.189, 2.906], [8.518, 7.924, 9.966]], "Hf": [[2.283, 1.407, 1.643], [7.531, 2.228, 4.403], [9.486, 0.186, 0.738], [0.974, 8.888, 0.099], [0.355, 6.983, 3.735], [5.736, 0.517, 1.974], [5.34, 7.018, 3.109], [1.71, 6.913, 8.686], [10.059, 9.947, 8.106], [6.621, 10.657, 9.758], [2.614, 6.435, 0.939], [9.351, 5.194, 8.59], [10.183, 10.443, 4.719], [4.833, 3.627, 3.046], [2.031, 1.833, 8.268], [2.532, 9.529, 3.479], [4.486, 5.104, 8.495], [1.869, 1.983, 5.029], [3.539, 6.806, 5.718], [6.571, 5.663, 0.395], [8.121, 8.865, 2.537], [9.755, 1.978, 6.819], [8.282, 5.667, 3.114], [4.874, 8.327, 10.187], [5.368, 2.159, 6.847], [6.41, 5.116, 5.827]], "Nb": [[3.795, 9.758, 7.034], [4.665, 2.344, 10.234], [6.379, 9.58, 5.207], [9.974, 3.804, 1.173], [8.742, 7.642, 6.262]], "O": [[7.367, 2.002, 6.362], [2.716, 10.798, 8.091], [10.274, 8.806, 6.315], [7.814, 4.252, 4.523], [5.49, 3.159, 4.991], [1.362, 0.622, 3.423], [5.097, 10.126, 0.308], [5.122, 6.279, 6.928], [2.996, 2.632, 3.383], [8.669, 10.762, 9.532], [6.329, 1.513, 0.148], [2.932, 5.668, 9.811], [9.074, 0.102, 6.654], [2.952, 10.134, 5.347], [0.67, 8.928, 4.076], [0.781, 0.075, 0.684], [7.257, 8.766, 6.685], [0.627, 0.705, 5.957], [8.391, 9.121, 4.566], [8.064, 5.947, 7.024], [3.4, 4.771, 2.019], [1.552, 6.39, 5.308], [9.671, 8.846, 0.232], [2.781, 5.374, 7.209], [4.61, 7.097, 1.158], [6.048, 5.144, 2.396], [1.305, 5.829, 2.403], [6.068, 8.973, 3.219], [3.29, 1.962, 6.405], [9.036, 3.442, 7.933], [7.175, 7.156, 1.745], [2.71, 1.685, 10.315], [1.07, 3.095, 1.69], [0.266, 5.775, 7.674], [9.144, 8.015, 8.33], [5.477, 1.289, 8.721], [5.118, 9.473, 8.508], [6.969, 8.655, 10.127], [9.598, 6.483, 4.935], [1.377, 3.96, 4.657], [9.474, 1.736, 4.668], [0.819, 8.889, 8.854], [5.394, 0.077, 6.276], [6.396, 2.399, 2.651], [10.314, 4.384, 10.263], [3.719, 3.132, 8.605], [4.666, 5.499, 4.506], [2.882, 8.232, 10.178], [0.1, 1.084, 8.461], [9.482, 7.353, 2.599], [4.275, 2.173, 1.362], [7.52, 10.411, 1.245], [1.895, 8.314, 1.796], [0.911, 3.11, 6.919], [8.181, 4.617, 1.238], [10.015, 4.635, 2.903], [6.674, 0.367, 3.979], [6.99, 6.751, 4.503], [9.284, 2.095, 1.106], [8.213, 6.179, 10.024], [5.368, 4.101, 10.388], [4.912, 8.48, 5.612], [9.599, 10.342, 2.671], [5.543, 6.483, 9.584], [0.823, 6.845, 10.55], [5.946, 3.99, 7.51], [3.715, 10.78, 2.427], [3.475, 7.694, 3.757], [2.948, 8.03, 7.344]]}}, "structure_relaxed_by_dft": {"cubic_cell_side_angstrom": 10.772, "positions_angstrom": {"Al": [[1.241, 4.845, 6.287], [1.884, 4.181, 2.901], [8.494, 7.909, 9.94]], "Hf": [[2.268, 1.407, 1.634], [7.519, 2.225, 4.39], [9.474, 0.206, 0.725], [0.964, 8.854, 0.099], [0.359, 6.955, 3.711], [5.709, 0.511, 1.97], [5.324, 7.0, 3.104], [1.699, 6.896, 8.651], [10.05, 9.915, 8.046], [6.622, 10.632, 9.746], [2.615, 6.413, 0.925], [9.327, 5.187, 8.586], [10.151, 10.41, 4.694], [4.823, 3.619, 3.05], [2.004, 1.82, 8.241], [2.514, 9.5, 3.473], [4.474, 5.087, 8.471], [1.824, 1.978, 5.013], [3.53, 6.778, 5.697], [6.545, 5.657, 0.402], [8.107, 8.85, 2.499], [9.686, 1.976, 6.807], [8.262, 5.655, 3.113], [4.858, 8.31, 10.152], [5.328, 2.154, 6.834], [6.408, 5.103, 5.836]], "Nb": [[3.791, 9.737, 7.024], [4.651, 2.339, 10.201], [6.372, 9.548, 5.175], [9.951, 3.809, 1.171], [8.71, 7.605, 6.229]], "O": [[7.364, 1.999, 6.348], [2.708, 10.761, 8.094], [10.254, 8.757, 6.283], [7.788, 4.248, 4.52], [5.479, 3.131, 4.985], [1.343, 0.617, 3.414], [5.071, 10.101, 0.318], [5.109, 6.262, 6.915], [2.98, 2.633, 3.389], [8.658, 10.715, 9.496], [6.3, 1.515, 0.16], [2.918, 5.639, 9.775], [9.029, 0.083, 6.605], [2.94, 10.089, 5.341], [0.657, 8.902, 4.056], [0.789, 0.081, 0.674], [7.234, 8.74, 6.665], [0.624, 0.666, 5.969], [8.37, 9.09, 4.538], [8.035, 5.928, 7.014], [3.404, 4.768, 2.02], [1.539, 6.394, 5.304], [9.633, 8.814, 0.259], [2.773, 5.34, 7.177], [4.611, 7.07, 1.151], [6.047, 5.129, 2.404], [1.296, 5.802, 2.373], [6.052, 8.959, 3.189], [3.261, 1.933, 6.38], [8.989, 3.438, 7.94], [7.152, 7.132, 1.758], [2.692, 1.71, 10.277], [1.073, 3.091, 1.69], [0.254, 5.755, 7.642], [9.121, 7.994, 8.309], [5.489, 1.286, 8.697], [5.123, 9.463, 8.485], [6.944, 8.624, 10.137], [9.573, 6.442, 4.915], [1.362, 3.975, 4.638], [9.475, 1.763, 4.658], [0.825, 8.85, 8.822], [5.377, 0.078, 6.241], [6.38, 2.398, 2.642], [10.312, 4.374, 10.229], [3.738, 3.097, 8.538], [4.67, 5.479, 4.499], [2.867, 8.184, 10.161], [0.076, 1.085, 8.442], [9.461, 7.342, 2.594], [4.256, 2.168, 1.363], [7.501, 10.408, 1.219], [1.883, 8.282, 1.794], [0.882, 3.095, 6.877], [8.166, 4.617, 1.233], [9.994, 4.633, 2.908], [6.685, 0.362, 3.962], [6.984, 6.757, 4.517], [9.252, 2.105, 1.097], [8.187, 6.167, 10.008], [5.353, 4.085, 10.364], [4.904, 8.44, 5.575], [9.567, 10.339, 2.656], [5.528, 6.468, 9.552], [0.807, 6.82, 10.515], [5.946, 3.976, 7.5], [3.694, 10.756, 2.432], [3.454, 7.662, 3.736], [2.957, 8.002, 7.331]]}}, "run_times": ["melt and quench on the learned potential PET-MAD-S 1.6 (with VASP's single points, to correct its pressure), 6 runs (98 to 103 atoms): 6,645 to 8,785 s each on 4 vCPUs (AMD EPYC).", "r²SCAN+rVV10 relaxation in VASP, 6 runs (98 to 103 atoms): 451 to 1,368 s each on 16 vCPUs (AMD EPYC, Intel Xeon).", "r²SCAN response to a field in VASP, 4 runs (98 to 103 atoms): 1,246 to 2,155 s each on 16 vCPUs (AMD EPYC, Intel Xeon).", "r²SCAN+rVV10 force constants in VASP, 4 runs (98 to 103 atoms): 763 to 1,267 s each on 16 vCPUs (AMD EPYC, Intel Xeon).", "r²SCAN+rVV10 elastic constants in VASP, 6 runs (98 to 103 atoms): 1,220 to 1,778 s each on 16 vCPUs (AMD EPYC, Intel Xeon).", "HSE06 levels in VASP, 4 runs (98 to 103 atoms): 228 to 371 s each on 16 vCPUs (AMD EPYC).", "r²SCAN optical spectrum in VASP, 4 runs (98 to 103 atoms): 604 to 968 s each on 16 vCPUs (AMD EPYC)."]}